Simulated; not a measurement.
{"formula": "CsBa2UO5", "space_group": "Immm", "property": "effective masses", "method": {"name": "r²SCAN+U without spin–orbit coupling or phonons, as the bare bands' conductivity masses, averaged over each edge's carriers at 300 K", "program": "The DFT code and BoltzTraP2 26.3.1"}, "notes": ["A carrier's mass is the harmonic mean over directions.", "The distance to the next band is the least at one k-point, among the states within 0.1 eV of the edge.", "The moments are held in their order, which a real crystal may have lost at 300 K. Another order, even of nearly the same energy, can halve or double a heavy mass.", "Values are capped at 50 mₑ. A heavier mass is only rough, and the interpolation's noise can make it far too light.", "These masses can depend strongly on the U, and with the same U two codes differed by a quarter in one of our tests. Real carriers in such a crystal may hop as small polarons, which are left out.", "In reality an actinide's 5f bands are much changed by spin–orbit coupling and by correlation, which are left out, so the figures for any edge that is made of them are only a rough guide.", "The remaining notes are on the crystal's structure and ground state.", "The ground state's moments on uranium are the spins alone, without the orbital moments that spin–orbit coupling brings. The real moments on uranium, and their order, may be quite different, or they may vanish.", "In our tests on UO₂, CeO₂ and CeF₃, the gap in r²SCAN+U was about 1 to 3 eV too narrow (against the measured gaps in Chen and Kaltsoyannis, J. Phys. Chem. C 126, 11426, 2022; Lukens et al., Chemical Science, 2023; and Itoh et al., Journal of Luminescence, 2009).", "With spin–orbit coupling a gap in r²SCAN+U is usually too narrow, so it needn't be nearer the real one than the gap without.", "r²SCAN+U can choose the wrong magnetic order, or give one to a crystal that really has none."], "caution": "Some of these results are doubtful; see the notes after them.", "values": {"electron_mass_mₑ": 1.4, "electron_masses_by_direction_mₑ": {"along c": 1.1, "along b": 1.4, "along a": 2.2}, "electron_density_of_states_mass_mₑ": 2.4, "effective_density_of_conduction_states_at_300_K_per_cm3": 9.5e+19, "distance_to_the_next_conduction_band_of_its_spin_eV": 0.31, "hole_mass_mₑ": "over 50", "hole_masses_by_direction_mₑ": {"along b": 40, "along a": "over 50", "along c": "over 50"}, "hole_density_of_states_mass_mₑ": 19, "effective_density_of_valence_states_at_300_K_per_cm3": 2e+21, "distance_to_the_next_valence_band_of_its_spin_eV": 1.13}, "structure": {"cell": {"a": 4.435, "b": 6.722, "c": 12.256}, "sites": [["Cs", "2a", 0, 0, 0], ["Ba", "4j", 0.5, 0, 0.2735], ["U", "2c", 0.5, 0.5, 0], ["O", "2d", 0.5, 0, 0.5], ["O", "8l", 0, 0.2115, 0.3689]], "relaxed_in": "r²SCAN+U (U = 1 eV on uranium)", "starting_structure": "a calculated one from the Alexandria database"}, "ground_state": {"method": "r²SCAN+U", "program": "dft", "energy_above_hull_meV_per_atom": 0, "magnetic_order": "antiferromagnetic"}, "notes_on_the_results": {"notes": ["Holes: 39.7 mₑ along b, 77 along a and 450 along c, with a harmonic mean of 74. Their density-of-states mass, with all bands and valleys, is 18.6 mₑ. At the edge's own wavevector, the next band of its spin lies 1.35 eV lower. Among the states within 0.1 eV of the edge, that vertical distance falls to about 1.13 eV.", "The magnetic cell is twice as large as the crystal's primitive cell. That folds the bands, so the next band can be the same one, brought from another wavevector.", "The remaining notes are on the crystal's structure and ground state.", "One compound that might be among its lowest competing phases, Ba₁₇U₁₁O₄₂ (from the Materials Project, space group P-1, with 70 atoms in its primitive cell), went uncalculated, so the energy above the hull may be too low."], "on_the_method": {"known_error": "We have no test on magnets or on bands as narrow as its holes', whose masses depend strongly on the functional and the U, and whose real carriers often hop as small polarons."}}, "run_times": {"this_property": ["r²SCAN+U single point with band energies, 5 runs (18 atoms, 96 k-points, spin-polarised): from 25 s (bands at 48 k-points) to 91 s (bands at 320 k-points) on 16 vCPUs (AMD EPYC), summing to 5.2 min.", "BoltzTraP2, band interpolation and Boltzmann transport (18 atoms, 10 bands, 562 irreducible k-points): 7 s on 4 vCPUs (AMD EPYC).", "Together these used 84 vCPU-minutes."]}}